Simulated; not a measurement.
{"property": "binding of a point defect to a dislocation", "host": "Si", "host_structure": "diamond-cubic", "dislocation": "90° Shockley partial", "burgers_vector": "1/6⟨112⟩, 2.22 Å long", "line": "⟨110⟩", "glide_plane": "{111}", "form": "glide set, with the single-period reconstruction, which in r²SCAN lies 0.06 eV/Å above the lowest form found", "defect": "interstitial Cl", "series": ["Interstitials at the 90° Shockley partial (single period) in Si, by defect", "Interstitial Cl at the dislocations of Si, by dislocation", "Interstitial Cl at the 90° Shockley partial (single period) in diamond-cubic elements, by host"], "definition": "The defect's energy in the perfect crystal less that at its best place found at the core, each over the same cell without it, so that a positive value means attraction. The defect is defined by the atoms added and removed, and may take any shape. The main value has the Fermi level at the middle of each method's own gap, and on each side the charge that HSE06 makes stable there, among those found. The cores' own bands keep their filling.", "cell": "A periodic cell of 576 atoms, 15.4 Å long along the line, has two straight dislocations of opposite sign, joined by a ribbon of intrinsic stacking fault. Each lies 19 Å from the nearest other, and the cell was strained to cancel its mean stress, except along the line. One dislocation takes the defect.", "method": "Plane-wave PAW DFT in our DFT code, at 0 K, with no vibrations or spin–orbit coupling. Every run has a cutoff of 330 eV (the middle of its fade, and below the program's default for many elements) and Gaussian smearing of 0.01 eV. r²SCAN relaxed the structures, at its own lattice. The values in HSE06 and a dielectric-dependent r²SCAN hybrid (8.5% exact exchange, which is 1/ε∞ in r²SCAN) are single points on those. Each supercell's energy follows our DFT code's search for lower electronic states, magnetic ones included. The reference is a perfect supercell of 576 atoms with the same length along the line. Forces are under 0.02 eV/Å, at the k-point (¼, ¼, ¼). Charged cells have Kumagai and Oba's correction, with r²SCAN's static permittivity (a mean of 11.7), and the two cells are aligned by the potential at the atoms farthest from the cores. A charge counts only where our own test finds its carriers bound to the defect, and not spread through the cell or along a core. A carrier that only a hybrid's own relaxation would trap is missed.", "search": "At the core the learned potential PET-MAD made 96 relaxations, from unlike hollows and other places and from random leaps. At each charge of the main search another learned potential relaxed 76 starts. DFT relaxed 31 structures: the lowest of those, and at other charges its own lowest. The perfect crystal was searched likewise, with 10 in DFT.", "known_errors": "This kind of calculation missed its small check against measurements. In Si, r²SCAN binds neutral O 44% and neutral B 90% more strongly than measured, and neutral Au 53% more weakly, though measurements average over sites. A weaker check of sites, mostly against images of nitride alloys, passed with 9 of 10: in eight cases in GaN, AlN and diamond (four from one experiment) r²SCAN puts the solute on the observed side of the core, as its size alone would, and in GaN it picks the dislocation that gathers more Al, but not the one that gathers more Mg. Binding energies in other hosts, and the charge levels, are unchecked. In 15 repeats, a cell with 1.8 times the atoms changed r²SCAN's binding by 0.025 eV (3%) on average, and by up to 0.08 eV (20%) for a charged dopant in GaAs. In 5, a longer line changed it by 0.016 eV (1%) on average. In 29 random cases, two searches from different seeds, one twice as wide and neither with exchanges of atoms, gave main values within 0.05 eV in 25. For a vacancy and an interstitial in SiC they differed by 0.6 and 0.7 eV (19 and 66%). In 6 cases the energy at some charge differed by over 0.1 eV, so the other charges and the levels are less sure. On 67 bindings in 14 semiconductors, r²SCAN in VASP differed by 0.024 eV (2%) on average, and at most by 0.18 eV (43%), for Cu in InP. That leaves out five in which VASP ended in another spin state, and those in which it gave no value. In 58 tests of r²SCAN, PBEsol and RPBE on small cells, these settings gave forces within 0.5% of those at 600 eV with the default cores.", "doubts": ["Some of these results are doubtful; see the notes after them."], "charge": {"at_the_core": 1, "in_the_perfect_crystal": 1}, "binding_energy_eV": {"r²SCAN": 1.78, "HSE06": 1.76, "dielectric-dependent r²SCAN hybrid": 1.81}, "agreement": "All find attraction. They span 0.05 eV, or 3% of their mean size.", "by_charge": {"+3": {"r²SCAN at the core": "leaves holes in a band", "r²SCAN in the perfect crystal": "not calculated"}, "+2": {"r²SCAN at the core": "leaves holes in a band", "r²SCAN in the perfect crystal": "not calculated"}, "+1": {"r²SCAN at the core": "2 Si at 2.17–2.23 Å, 0.0 μB", "r²SCAN in the perfect crystal": "2 Si at 2.14 Å, 0.0 μB", "binding_eV": {"r²SCAN": 1.78, "HSE06": 1.76}}, "0": {"r²SCAN at the core": "2 Si at 2.16–2.24 Å, 1.0 μB", "r²SCAN in the perfect crystal": "2 Si at 2.16–2.17 Å, 1.0 μB", "binding_eV": {"r²SCAN": 1.71}}, "−1": {"r²SCAN at the core": "2 Si at 2.09–2.61 Å, 0.0 μB", "r²SCAN in the perfect crystal": "leaves electrons in a band"}, "−2": {"r²SCAN at the core": "leaves electrons in a band", "r²SCAN in the perfect crystal": "not calculated"}, "−3": {"r²SCAN at the core": "leaves electrons in a band", "r²SCAN in the perfect crystal": "not calculated"}}, "charge_levels": {"about": "Transitions between the charges that count, in eV above the perfect crystal's valence edge, so with no shallow, hydrogen-like ones. HSE06 has only the charges that r²SCAN makes stable, or nearly so, in or near its gap, at the core or in the crystal. The core's are given only within the window in which the clean core stays neutral, as judged by the clean array's bands and by opening a bond to trap two carriers.", "r²SCAN": {"crystal's_gap": 0.77, "in_the_perfect_crystal": {"+1/0": 0.74}, "window": [0.08, 0.59], "at_the_core": "none found", "binding_eV_with_the_Fermi_level_at_the_window's_ends": [1.78, 1.78]}, "HSE06": {"crystal's_gap": 1.15, "in_the_perfect_crystal": {"+1/0": 1.1}, "window": [0.1, 0.98], "at_the_core": {"+1/−1": 0.92}, "binding_eV_with_the_Fermi_level_at_the_window's_ends": [1.76, 1.87]}}, "structures_in_r²SCAN": {"about": "Of the main states. Atoms are given in Å from the guest, with z along the line, and at the core y normal to {111}. The crystal's nearest neighbours are 2.36 Å apart. An interstitial's clean site is the six nearest atoms of the clean cell. A Löwdin charge depends on its basis, and suits only a comparison of the two places.", "clean_core": {"period_ang": 3.85, "in_7.70_ang_of_line": {"rings_of_3_4_5_or_7_atoms": {"5": 2, "7": 6}, "atoms_without_their_four_usual_neighbours": {}}, "shortest_and_longest_bonds_ang": {"Si–Si": [2.31, 2.45]}, "least_and_greatest_bond_angle_deg": [97, 134]}, "at_the_core": {"ang_from_the_core's_middle": 3.8, "side": "level with its middle", "clean_site's_Voronoi_volume_percent_over_the_crystal's": 0.7, "electron's_potential_energy_at_the_clean_site_over_the_far_atoms'_eV": -0.08, "nearest_atoms": "2 Si at 2.17–2.23 Å", "host_atoms_that_moved_over_0.3_bonds": 3, "Lowdin_charge_e": -0.01, "moment_added_to_the_cell_muB": 0.0, "charge_correction_eV": 0.06, "atoms": ["Cl 0.00 0.00 0.00", "Si -0.44 -0.97 1.90", "Si -1.77 0.48 -1.26", "Si 2.95 0.26 0.94", "Si -0.57 -0.47 -3.03", "Si -1.37 2.76 -0.87", "Si 2.90 -0.70 -1.26", "Si 1.77 -0.81 2.68", "Si -1.00 -3.09 1.20", "Si 1.76 0.24 -3.06", "Si 1.00 3.34 -0.81", "Si 2.29 2.58 1.09", "Si -1.86 0.34 3.12", "Si 0.09 -3.63 -0.80", "Si 2.32 -2.95 -0.85", "Si -0.94 -2.81 -2.74", "Si -3.92 -0.52 -0.82", "Si -1.34 2.64 3.00"]}, "in_the_perfect_crystal": {"nearest_atoms": "2 Si at 2.14 Å", "host_atoms_that_moved_over_0.3_bonds": 2, "Lowdin_charge_e": 0.0, "moment_added_to_the_cell_muB": 0.0, "charge_correction_eV": 0.06, "atoms": ["Cl 0.00 0.00 0.00", "Si -0.01 1.98 0.81", "Si 0.01 -1.98 0.81", "Si 1.18 -2.27 -1.24", "Si -1.18 2.27 -1.24", "Si 2.31 2.16 0.81", "Si -2.31 -2.16 0.81", "Si 0.00 -1.20 -3.04", "Si 0.00 1.20 -3.04", "Si -3.28 -1.18 -1.13", "Si 3.28 1.18 -1.13", "Si -1.17 2.07 2.81", "Si 1.17 -2.07 2.81", "Si 3.30 -1.21 -1.12", "Si -3.30 1.21 -1.12"]}}, "notes_on_the_results": {"doubts": ["With the guest taken out again, the dislocation relaxed up to 0.41 eV below the clean cell in r²SCAN. In every method such a fall is taken off the binding of each state whose core has changed in that way, which for the main one is 0.32 eV in r²SCAN, 0.33 eV in HSE06 and 0.33 eV in the dielectric-dependent r²SCAN hybrid. A state that is only about halfway there is unsure by the whole fall, and a level includes any difference between its two charges' falls."]}, "run_times": ["r²SCAN relaxation of the host alone in the dipole's cell, with a search for lower electronic states, in our DFT code (576 atoms): 340 s on 32 vCPUs (AMD EPYC).", "a search of a defect's sites and shapes, with the learned potential PET-MAD, 2 runs (576 atoms): 348 to 474 s each on 16 vCPUs (AMD EPYC).", "r²SCAN relaxation of the defect in the dipole's cell, with a search for lower electronic states, in our DFT code, 31 runs (577 atoms): 26 to 191 s each on one H100.", "relaxations with a learned potential, and not DFT, 12 runs (577 atoms): 8 to 24 s each on one shared H100.", "r²SCAN relaxation of the host after the guest has left, in the dipole's cell, with a search for lower electronic states, in our DFT code, 5 runs (576 atoms): 27 to 38 s each on one H100.", "HSE06 single point of the defect in the dipole's cell, with a search for lower electronic states, in our DFT code, 2 runs (577 atoms): 47 to 50 s each on one H100.", "HSE06 single point of the host alone in the dipole's cell, with a search for lower electronic states, in our DFT code (576 atoms): 47 s on one H200.", "HSE06 single point of the host after the guest has left, in the dipole's cell, with a search for lower electronic states, in our DFT code (576 atoms): 47 s on one H100.", "r²SCAN relaxation of carriers that the clean core traps, in the dipole's cell, with a search for lower electronic states, in our DFT code, 2 runs (576 atoms): 328 to 1,663 s each on 32 vCPUs (AMD EPYC).", "dielectric-dependent r²SCAN hybrid single point of the defect in the dipole's cell, with a search for lower electronic states, in our DFT code (577 atoms): 63 s on one H100.", "dielectric-dependent r²SCAN hybrid single point of the host alone in the dipole's cell, with a search for lower electronic states, in our DFT code (576 atoms): 59 s on one H200.", "dielectric-dependent r²SCAN hybrid single point of the host after the guest has left, in the dipole's cell, with a search for lower electronic states, in our DFT code (576 atoms): 62 s on one H100.", "r²SCAN relaxation of the host alone in the perfect supercell, with a search for lower electronic states, in our DFT code (576 atoms): 321 s on 32 vCPUs (AMD EPYC).", "r²SCAN relaxation of the defect in the perfect supercell, with a search for lower electronic states, in our DFT code, 7 runs (577 atoms): 333 to 1,174 s each on 32 vCPUs (AMD EPYC).", "r²SCAN relaxation of the defect in the perfect supercell, with a search for lower electronic states, in our DFT code, 3 runs (577 atoms): 27 to 49 s each on one H100.", "HSE06 single point of the defect in the perfect supercell, with a search for lower electronic states, in our DFT code, 2 runs (577 atoms): 44 to 52 s each on one H200.", "HSE06 single point of the host alone in the perfect supercell, with a search for lower electronic states, in our DFT code (576 atoms): 47 s on one H100.", "dielectric-dependent r²SCAN hybrid single point of the defect in the perfect supercell, with a search for lower electronic states, in our DFT code (577 atoms): 55 s on one H200.", "dielectric-dependent r²SCAN hybrid single point of the host alone in the perfect supercell, with a search for lower electronic states, in our DFT code (576 atoms): 56 s on one H200."]}